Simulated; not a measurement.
{"formula": "Sr2NiN2", "space_group": "I4/mmm", "property": "phonon spectrum", "method": {"name": "harmonic phonons by finite displacements in r²SCAN", "program": "The DFT code for the forces and phonopy 4.13 for the interpolation, with our own scripts for the force constants and sums", "known_error": "In our tests of r²SCAN on magnetic insulators, mostly with a U, the highest optical frequency at Γ, without any longitudinal shift, was typically 1% from the measured one and at worst 35% (17 crystals), and the entropy, which lacks the spins' part, up to 22% too low (4)."}, "notes": ["The force constants are from frozen waves at 6 distinct wavevectors, on a superlattice that is at least 7 Å across.", "Its magnetic state has less symmetry than its space group, as has any distortion that comes with it, which can split modes, and where it makes two kinds of one named point, the softer is listed.", "The LO–TO splitting is from Born charges and ε∞ found by perturbation theory with PBEsol+U, on the crystal as relaxed in PBEsol+U, with a U of 6.2 eV on Ni, so the longitudinal modes and the highest frequency are less sure than the rest.", "The optical frequencies at Γ are without the shift of the longitudinal modes.", "On a superlattice under 10 Å across the displacements may be off by 5% or more, since it has few of the long waves on which they rest.", "The sums over the modes are given whether or not the crystal survives to each temperature, and leave out anharmonicity, thermal expansion and the spins' part.", "An instability between the calculated wavevectors could be missed, as could a weak one to a uniform strain.", "The Debye temperature is that of a Debye spectrum with the same mean frequency, and can lie far from the usual one, which rests on the sound waves.", "The dispersion's lines are in the reciprocal axes of the conventional cell, and run from Γ up to the wave that doubles the primitive cell. A point with * is interpolated, which is least sure for the lowest branches, and can make a real mode imaginary. At ζ = 0 the longitudinal modes have their shift for that direction. On a superlattice under 10 Å across, a low mode with * can be off by half or more, as one was in our test of HfVGe. The moments make some equivalent directions unlike. Each line is only one of those, and its indices don't say which.", "Wavevectors q are in the reciprocal axes of the conventional cell.", "The remaining notes are on the crystal's structure and ground state.", "r²SCAN can choose the wrong magnetic order, or give one to a crystal that really has none."], "caution": "The crystal's structure or ground state is in some doubt; see the notes after the results.", "values": {"has_imaginary_modes": false, "highest_frequency_cm-1": 820, "optical_frequencies_at_gamma_cm-1": [108, 109, 156, 156, 172, 175, 239, 239, 283, 292, 737, 742], "highest_longitudinal_frequency_at_gamma_cm-1": 820, "frequencies_at_zone_boundary_cm-1": {"q = (0, 0, 1)": [54, 54, 79, 80, 142, 152, 160, 161, 179, 228, 228, 294, 304, 757, 808], "q = (1/2, 1/2, 0)": [101, 107, 130, 134, 144, 163, 166, 166, 178, 261, 294, 297, 329, 709, 741], "q = (1/2, 0, 1/2)": [104, 109, 109, 112, 139, 144, 167, 184, 187, 255, 308, 349, 360, 720, 747]}, "dispersion_cm-1": {"(ζ, 0, 0)": {"ζ = 0": [0, 0, 0, 108, 109, 156, 172, 175, 187, 239, 239, 292, 371, 737, 742], "ζ = 1/4*": [56, 66, 110, 111, 131, 153, 153, 177, 191, 248, 296, 299, 373, 733, 736], "ζ = 1/2*": [101, 104, 108, 126, 138, 144, 164, 181, 192, 255, 308, 348, 361, 721, 746], "ζ = 3/4*": [80, 98, 100, 111, 144, 153, 156, 166, 177, 240, 302, 307, 323, 733, 779], "ζ = 1": [54, 54, 79, 80, 142, 152, 160, 161, 179, 228, 228, 294, 304, 757, 808]}, "(ζ, ζ, 0)": {"ζ = 0": [0, 0, 0, 108, 109, 156, 172, 175, 188, 239, 239, 287, 374, 737, 742], "ζ = 1/8*": [38, 53, 78, 114, 122, 160, 161, 174, 188, 255, 258, 294, 372, 735, 738], "ζ = 1/4*": [72, 88, 120, 136, 142, 145, 165, 174, 179, 274, 287, 303, 360, 725, 738], "ζ = 3/8*": [93, 104, 125, 132, 159, 161, 167, 168, 169, 270, 296, 301, 340, 714, 740], "ζ = 1/2": [101, 107, 130, 134, 144, 163, 166, 166, 178, 261, 294, 297, 329, 709, 741]}, "(0, 0, ζ)": {"ζ = 0": [0, 0, 0, 108, 109, 156, 156, 172, 232, 239, 239, 283, 292, 742, 820], "ζ = 1/4*": [16, 16, 43, 105, 106, 157, 157, 170, 227, 237, 237, 285, 294, 744, 819], "ζ = 1/2*": [31, 32, 83, 97, 97, 158, 159, 164, 213, 233, 233, 289, 298, 749, 815], "ζ = 3/4*": [46, 46, 86, 86, 120, 158, 160, 160, 193, 229, 230, 293, 302, 755, 810], "ζ = 1": [54, 54, 79, 80, 142, 152, 160, 161, 179, 228, 228, 294, 304, 757, 808]}}, "density_of_states": {"bin_width_cm-1": 50, "percent_of_modes": [1, 8, 28, 23, 2, 10, 12, 2, 0, 0, 0, 0, 0, 0, 10, 3, 0]}, "mean_frequency_cm-1": 260, "mean_frequency_by_element_cm-1": {"Sr": 133, "Ni": 214, "N": 412}, "debye_temperature_of_the_mean_frequency_K": 500, "widest_gap_cm-1": 331, "branch_groups": [{"branches": 13, "range_cm-1": [0, 378], "kinetic_energy_percent": {"Sr": 46, "N": 33, "Ni": 21}}, {"branches": 2, "range_cm-1": [709, 820], "kinetic_energy_percent": {"N": 85, "Ni": 14}}], "zero_point_energy_meV_per_atom": 48.4, "vibrational_free_energy_meV_per_atom": {"50 K": 48, "100 K": 45, "200 K": 31, "298 K": 7, "600 K": -106, "1000 K": -313}, "vibrational_entropy_J_per_K_mol_atoms": {"50 K": 2.1, "100 K": 8.3, "200 K": 19.3, "298 K": 27.4, "600 K": 43.2, "1000 K": 55.6}, "isochoric_heat_capacity_J_per_K_mol_atoms": {"50 K": 5.3, "100 K": 12.7, "200 K": 18.8, "298 K": 21.3, "600 K": 23.8, "1000 K": 24.5}, "isochoric_specific_heat_at_298_K_J_per_g_K": 0.406, "mean_on_site_force_constant_N_per_m": {"Sr": 100, "Ni": 273, "N": 177}, "rms_displacement_along_one_axis_at_298_K_Å": {"Sr": 0.083, "Ni": 0.082, "N": 0.092}, "rms_displacement_along_one_axis_at_0_K_Å": {"Sr": 0.04, "Ni": 0.043, "N": 0.062}, "rms_displacement_by_axis_at_298_K_Å": {"Sr": {"c": 0.083, "perpendicular to c": 0.083}, "Ni": {"c": 0.076, "perpendicular to c": 0.084}, "N": {"c": 0.082, "perpendicular to c": 0.097}}}, "structure": {"cell": {"a": 3.819, "c": 12.442}, "sites": [["Sr", "4e", 0, 0, 0.3515], ["Ni", "2a", 0, 0, 0], ["N", "4e", 0, 0, 0.14]], "relaxed_in": "r²SCAN", "starting_structure": "a calculated one from the Materials Project"}, "ground_state": {"method": "r²SCAN", "program": "dft", "energy_above_hull_meV_per_atom": 0, "magnetic_order": "antiferromagnetic", "kind_of_order_is_decided_in_this_method": false}, "notes_on_the_results": {"notes": ["The zone's boundary is listed only where a wave doubles the cell. The softest mode there has 88% of its kinetic energy on Sr and 12% on N, and moves the atoms mostly perpendicular to c.", "The forces are those of its calculated antiferromagnetic order at 0 K.", "The remaining notes are on the crystal's structure and ground state.", "The magnetic order is undecided, since the states that were compared may fill their orbitals differently.", "In its magnetic order, a distortion strains the crystal by up to 0.3%, which is averaged out in the structure that is given.", "Without a U, the gap in r²SCAN of a compound with moments on an open d shell can be several times too narrow."]}, "run_times": {"this_property": ["r²SCAN single point, 49 runs (spin-polarised): from 11 s (20 atoms, 64 k-points) to 25 s (10 atoms, 128 k-points) on 16 vCPUs (AMD EPYC), summing to 14 min.", "PBEsol+U single point, 2 runs (10 atoms, spin-polarised): 8 s (60 k-points) and 16 s (225 k-points) on 4 vCPUs (AMD EPYC).", "PBEsol+U relaxation (10 atoms, 60 k-points, spin-polarised, 5 steps): 17 s on 4 vCPUs (AMD EPYC).", "PBEsol+U single point with band energies (10 atoms, 225 k-points, bands at 88 k-points, spin-polarised): 14 s on 16 vCPUs (AMD EPYC).", "PBEsol+U single point with band energies (10 atoms, 225 k-points, bands at 10 k-points, spin-polarised): 16 s on 4 vCPUs (AMD EPYC).", "PBEsol+U DFPT permittivity and Born charges with their ground state (10 atoms, 135 k-points, further k-points of its own for the field's response, spin-polarised): 43 s on 16 vCPUs (AMD EPYC).", "phonopy, phonon spectrum and thermal properties from given force constants (5 atoms): 3 s on 4 vCPUs (AMD EPYC).", "phonopy, phonon density of states from given force constants (5 atoms): 2 s on 4 vCPUs (AMD EPYC).", "phonopy, phonon dispersion from given force constants (5 atoms): 2 s on 4 vCPUs (AMD EPYC).", "Together these used 4.0 vCPU-hours."]}}